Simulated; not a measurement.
{"formula": "Nb3Mn8Al", "space_group": "Cm", "property": "orbital make-up of the electronic states", "method": {"name": "r²SCAN, with Löwdin's projections of the states", "program": "our DFT code", "known_error": "In our tests on 61 crystals, our DFT code and VASP agreed within 0.05 eV on a centre and 1 point on a share nine times in ten, but another choice of orbitals often changes a share by 10 to 60% of itself, and typically moves a centre by 0.1 eV, or by 0.3 for an early metal's d and 0.7 for a metal's p."}, "notes": ["Our DFT code projects the states on free atoms' orbitals, made orthogonal by Löwdin's method, and our own script averages over energy, so counts and shares are approximate.", "A shell's centre is the mean energy of the middle 80% of its filled states, over all its element's atoms, and its marks are the means around their 10% and 90% points. Its count includes its share of the bonds, so a formally empty shell has one too.", "Energies are from the Fermi level, and states are counted down to −12 eV, or −17 for Nb 4d and Al 3p. A shell may have gaps between its marks, so its centre is a mean and needn't be a level. Weight in a distant band can pull a mark far out, and the centre too.", "Densities of states are of both spins, and are converged to about 5%, except beside narrow peaks and in dips. Those at the Fermi level are averaged over about 0.1 eV, so beside a steep edge they take in its tail.", "The rest of the states lies in shells that aren't named, such as most elements' outer s, or in no orbital, as between the atoms. Most metals' empty p shells aren't projected on, so their neighbours' counts and shares take in part of that weight.", "The remaining notes are on the crystal's structure and ground state.", "A non-collinear magnetic order, of which none was calculated, may be lower.", "r²SCAN can give a metal moments that are too large, or that the real one lacks, and can choose the wrong order."], "values": {"filled_shells": {"Nb 4d": {"electrons_per_atom": 4.4, "centre_eV": -2.12, "lower_mark_eV": -4.5, "upper_mark_eV": -0.5}, "Mn 3d": {"electrons_per_atom": 5.7, "centre_eV": -2.81, "lower_mark_eV": -4.3, "upper_mark_eV": -0.9}, "Al 3p": {"electrons_per_atom": 2.6, "centre_eV": -3.28, "lower_mark_eV": -5.6, "upper_mark_eV": -0.9}}, "states_at_the_fermi_level_per_eV_per_atom": 0.71, "mean_states_per_eV_per_atom_in_ranges_from_the_fermi_level": {"−1.5 to 0 eV": 0.97, "−0.3 to 0 eV": 0.62, "0 to 0.3 eV": 0.78, "0 to 1.5 eV": 1.03}, "shares_at_the_fermi_level_percent": {"Mn 3d": 53, "Nb 4d": 31, "Al 3p": 2, "the rest": 14}, "states_at_the_fermi_level_per_eV_per_atom_of_its_element": {"Nb 4d": 0.88, "Mn 3d": 0.57, "Al 3p": 0.17}}, "structure": {"cell": {"a": 8.536, "b": 5.054, "c": 7.943, "beta": 90.34}, "sites": [["Nb", "2a", 0, 0, 0], ["Nb", "2a", 0.0053, 0, 0.6434], ["Nb", "2a", 0.3178, 0, 0.1456], ["Mn", "2a", 0.49, 0, 0.8186], ["Mn", "2a", 0.6586, 0, 0.0706], ["Mn", "2a", 0.6674, 0, 0.5713], ["Mn", "2a", 0.838, 0, 0.3174], ["Mn", "4b", 0.0759, 0.246, 0.328], ["Mn", "4b", 0.2514, 0.2466, 0.8222], ["Al", "2a", 0.3271, 0, 0.5093]], "relaxed_in": "r²SCAN", "starting_structure": "a calculated one from the Materials Project"}, "ground_state": {"method": "r²SCAN", "program": "our DFT code", "energy_above_hull_meV_per_atom": 28, "magnetic_order": "antiferromagnetic"}, "notes_on_the_results": {"notes": ["Within 1.5 eV of the Fermi level the density of states, per eV and atom and averaged over about 0.1 eV, is highest (1.36) at the upper end of that range. Within 1.5 eV of the Fermi level it is lowest (0.62) at −0.15 eV.", "The remaining notes are on the crystal's structure and ground state.", "The crystal's relaxation began in space group P3m1 with 12 atoms in the primitive cell, and didn't keep that symmetry."]}, "run_times": {"this_property": ["Our DFT code, r²SCAN single point with density of states (24 atoms, 140 k-points, 936-point k-mesh for the density of states, spin-polarised): 6.4 min on 16 vCPUs (AMD EPYC)."]}}